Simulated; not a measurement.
{"material": "amorphous SiO₂/largely crystalline HfO₂ with an oxide layer of Sn, at 10.9×10¹⁴ cations/cm²", "family": "thinner and thicker dipole layers between amorphous silica and largely crystalline hafnia", "design": {"dopant": "Sn", "codopant": null, "share": 50, "cations": 12}, "added_cations_1e14_per_cm2": {"Sn": 10.88}, "method": "Learned potentials made this structure. NEP89 quenched the two films, and PET-MAD relaxed them, and then, with every mass set to 25 u, melted the middle of the stack at 5000 K, held it at 3200 K for 4.5 ps, cooled it to 1400 K in 9 ps and then to 100 K, and relaxed it. r²SCAN at 500 eV (PAW, Γ point, dipole correction) then relaxed it for up to 12 steps, towards 0.12 eV/Å. Atoms tagged 0 stayed where the potentials put them, and those tagged 2 moved as one body. The undoped stacks' and crystalline oxides' values were calculated beforehand in the DFT code, with the same PAW files. A threshold shift is the vacuum step of a blank, which is the same stack with a layer of HfO₂, less this stack's. The blank's layer has as many cations as this one. What HSE06 adds to the blank is taken from a blank with eight. No cell was tested for whether bonds still join the silica to the hafnia.", "check_against_measurements": "At this dose the method failed its check. With La, Al and Y, mean shifts from the blank were 0.37 V off, where predicting no shift gives 0.29, though the three came out in the measured order. From the stack with no layer, which wasn't the check's zero, they were 0.20 V off. The measured values were interpolated or scaled from other doses, and the other elements and quantities are unchecked at this one. No measured shift was compared for Sn.", "limits": "There is no silicon channel, gate metal or fixed charge, and the layer was put at the interface by hand. The potentials have no explicit long-range electrostatics. PET-MAD's energies favour large dipoles more than r²SCAN's do, so it probably exaggerates differences between layers. The slab's free faces can set its gap. The melt's height is fixed by an assumed volume for each oxide, which the added thickness mostly repeats.", "note": "This is one small glass. Its step scatters from glass to glass by 0.6 to 1.2 V, depending on the layer, so only the mean of many is a prediction. A state's shares are as the DFT code divides it among the atoms, and another division would give other shares.", "zero_of_the_shifts": "The blank only adds HfO₂ to HfO₂, which should shift nothing, yet its vacuum step lies 0.41 ± 0.05 V from that of the stack with no layer, for an unknown cause. So the zero of these shifts is unsure by about that much, and those from the blank were mostly more negative than the measured ones.", "threshold_shift_of_all_cells_V": {"mean": 0.073, "standard_error": 0.07, "cells": 122, "mean_from_the_stack_with_no_layer": 0.473}, "r2SCAN": {"vacuum_step_hafnia_less_silica_eV": 0.274, "slab_gap_eV": 1.156, "highest_filled_state_shares": {"O": 0.95, "Si": 0.0, "Hf": 0.05, "Sn": 0.0}, "lowest_empty_state_shares": {"O": 0.54, "Si": 0.05, "Hf": 0.0, "Sn": 0.41}, "threshold_shift_V": -2.052, "largest_force_left_eV_per_angstrom": 0.081, "dopants": {"Sn": {"effective_coordination_number": 4.95, "oxygen_bond_angstrom": 2.039, "share_of_its_oxygens_on_Si": 0.48, "share_of_its_oxygens_on_Hf": 0.3}}, "Si_O_Si_bridges": 38, "oxygens_on_one_Si": 20, "O_O_bonds": 0}, "structure_from_the_learned_potentials": {"cell_angstrom": [10.5, 10.5, 31.0], "elements": "O O O Si O O Si Si O O O O O O Si O O Si Si O O O Si O O Si Si Si Si O O O Si Si O O O O O O O O O Si O Si O O O O O O Si Si Si O Si O Si O Si O O Si O Si Si O O O O O O O Hf O O O Hf O O O Hf O O O O Hf Hf Hf O Hf Hf Hf O Hf Hf O Hf O Hf Hf O O O Hf Hf O O O O O Hf O O O Hf O O O Hf Hf O Hf O Hf Hf O O O O O O O O O Hf O O O O O O O O O O O O O O Sn O O Sn O O O Sn O O Sn O O O O Sn Sn Sn Sn Sn Sn O O Sn O O O O Sn", "tags": "001010111011001110000110000011110101011110001100110011000111111100001100212122211211121222112121112111212212211112122212222121111112221122221212111111111111111111111111111111111111", "positions_angstrom": [[1.993, 1.491, 9.015], [4.124, 2.274, 7.618], [2.806, 10.224, 13.057], [9.264, 4.665, 6.094], [0.708, 8.038, 10.388], [5.684, 2.677, 5.587], [4.464, 9.832, 9.663], [4.474, 3.271, 11.088], [5.896, 2.596, 10.689], [8.797, 4.752, 7.648], [6.384, 8.794, 12.53], [0.676, 5.542, 9.573], [2.145, 7.383, 8.078], [10.11, 0.345, 8.77], [6.464, 5.093, 11.05], [9.163, 0.475, 16.548], [3.51, 3.523, 9.822], [0.971, 0.713, 8.008], [4.201, 2.12, 6.012], [4.209, 0.537, 5.65], [8.827, 8.846, 6.103], [4.386, 2.854, 16.764], [8.654, 10.46, 9.368], [0.707, 1.694, 6.725], [6.186, 9.282, 6.083], [2.077, 8.446, 6.845], [9.853, 7.606, 6.413], [4.667, 9.713, 6.471], [5.139, 2.521, 15.411], [4.894, 8.308, 10.039], [9.163, 3.587, 9.707], [6.805, 4.728, 9.478], [0.854, 7.152, 9.043], [10.479, 4.279, 10.417], [7.365, 2.613, 7.717], [4.926, 4.751, 11.505], [4.688, 10.034, 8.059], [3.035, 10.207, 10.36], [1.946, 7.956, 13.919], [10.196, 4.865, 11.913], [4.016, 7.739, 12.347], [10.065, 7.369, 8.04], [2.804, 2.816, 5.439], [7.881, 3.848, 8.635], [3.669, 2.329, 12.082], [6.589, 1.195, 11.1], [1.689, 9.894, 7.45], [1.978, 3.761, 7.716], [1.255, 1.71, 13.338], [6.449, 6.692, 11.26], [3.549, 8.567, 6.17], [7.71, 10.076, 8.107], [3.34, 8.691, 13.466], [0.74, 3.742, 16.208], [2.926, 2.761, 8.585], [8.186, 3.61, 5.42], [1.425, 3.113, 6.331], [5.617, 0.12, 10.442], [9.973, 8.486, 11.353], [8.916, 9.254, 10.407], [5.411, 7.891, 11.518], [6.691, 1.038, 12.697], [7.202, 6.196, 14.519], [0.585, 8.85, 14.085], [9.304, 6.249, 5.677], [7.235, 2.443, 6.095], [7.643, 9.903, 6.496], [7.726, 0.898, 5.804], [7.999, 1.117, 10.292], [9.741, 8.135, 14.755], [0.268, 4.088, 5.76], [0.856, 7.983, 5.862], [8.338, 4.804, 25.527], [5.437, 3.758, 14.398], [1.793, 3.051, 25.151], [7.94, 7.511, 17.169], [8.335, 1.305, 25.523], [0.322, 10.052, 23.766], [9.708, 8.301, 24.052], [4.14, 1.313, 21.98], [6.946, 8.325, 21.863], [0.32, 3.053, 23.764], [5.846, 1.194, 19.694], [1.542, 6.411, 19.667], [6.949, 4.91, 21.679], [3.045, 10.059, 23.568], [1.916, 9.377, 19.652], [1.794, 10.052, 25.153], [1.794, 6.551, 25.147], [7.045, 6.552, 25.155], [7.03, 1.558, 18.168], [2.971, 2.931, 21.329], [4.46, 8.304, 24.049], [2.976, 10.043, 21.383], [3.088, 8.304, 25.519], [8.205, 10.065, 21.424], [8.097, 6.6, 21.462], [9.453, 8.303, 21.872], [7.041, 3.051, 25.152], [9.751, 10.091, 20.04], [7.943, 3.104, 21.436], [0.239, 4.802, 20.339], [0.645, 1.303, 25.579], [4.135, 6.841, 19.915], [3.088, 4.801, 25.517], [9.708, 1.302, 24.052], [0.186, 1.444, 20.085], [5.897, 8.306, 25.579], [5.57, 3.051, 23.761], [3.894, 2.047, 19.584], [9.418, 1.347, 21.912], [0.924, 9.987, 15.192], [2.764, 2.652, 18.022], [3.047, 6.554, 23.563], [2.764, 7.834, 17.229], [5.572, 6.554, 23.765], [4.455, 1.301, 24.052], [0.647, 4.805, 25.577], [9.868, 3.282, 16.943], [8.296, 10.052, 23.568], [7.043, 10.052, 25.151], [9.706, 4.802, 24.052], [8.338, 8.302, 25.525], [5.472, 5.025, 20.085], [0.647, 8.299, 25.578], [2.78, 6.571, 21.476], [5.613, 8.369, 20.38], [1.254, 1.102, 18.385], [1.64, 8.204, 21.717], [1.672, 1.201, 21.412], [1.732, 2.436, 16.023], [8.295, 6.552, 23.569], [0.322, 6.552, 23.757], [5.896, 4.802, 25.576], [6.961, 1.278, 21.412], [1.686, 4.808, 21.723], [4.459, 4.802, 24.047], [5.894, 1.302, 25.578], [3.041, 3.048, 23.564], [3.087, 1.304, 25.527], [4.246, 4.73, 21.752], [8.292, 3.056, 23.567], [4.213, 8.314, 21.947], [5.574, 10.053, 23.759], [0.858, 2.896, 11.076], [7.49, 4.461, 12.103], [1.699, 4.534, 17.312], [3.117, 0.291, 16.72], [3.65, 4.44, 19.044], [9.116, 7.359, 12.133], [7.421, 9.282, 14.916], [7.899, 7.845, 13.585], [9.562, 6.553, 19.979], [4.46, 10.023, 19.979], [8.999, 9.053, 16.55], [0.041, 8.677, 17.815], [4.325, 1.366, 14.528], [6.714, 6.66, 19.88], [2.202, 1.131, 11.578], [0.128, 9.39, 12.574], [0.608, 4.448, 14.762], [1.849, 9.628, 17.673], [4.48, 9.079, 14.561], [5.22, 5.858, 17.637], [6.355, 3.248, 19.977], [6.951, 9.811, 19.785], [5.923, 10.449, 14.17], [3.052, 6.157, 18.161], [2.378, 0.873, 14.928], [0.094, 3.388, 13.155], [6.817, 6.041, 16.584], [7.341, 4.123, 14.031], [7.428, 4.141, 16.175], [6.547, 1.586, 15.461], [8.182, 2.183, 16.721], [9.413, 3.129, 19.981], [1.48, 3.185, 19.797], [8.868, 2.872, 14.048], [9.46, 4.826, 21.926], [0.249, 8.247, 20.119]]}, "structure_after_r2SCAN": {"cell_angstrom": [10.5, 10.5, 31.0], "elements": "O O O Si O O Si Si O O O O O O Si O O Si Si O O O Si O O Si Si Si Si O O O Si Si O O O O O O O O O Si O Si O O O O O O Si Si Si O Si O Si O Si O O Si O Si Si O O O O O O O Hf O O O Hf O O O Hf O O O O Hf Hf Hf O Hf Hf Hf O Hf Hf O Hf O Hf Hf O O O Hf Hf O O O O O Hf O O O Hf O O O Hf Hf O Hf O Hf Hf O O O O O O O O O Hf O O O O O O O O O O O O O O Sn O O Sn O O O Sn O O Sn O O O O Sn Sn Sn Sn Sn Sn O O Sn O O O O Sn", "tags": "001010111011001110000110000011110101011110001100110011000111111100001100212122211211121222112121112111212212211112122212222121111112221122221212111111111111111111111111111111111111", "positions_angstrom": [[1.993, 1.491, 9.015], [4.124, 2.274, 7.618], [2.995, 10.168, 12.964], [9.264, 4.665, 6.094], [0.748, 8.086, 10.343], [5.684, 2.677, 5.587], [4.491, 9.806, 9.651], [4.487, 3.309, 11.061], [5.908, 2.63, 10.672], [8.797, 4.752, 7.648], [6.529, 8.793, 12.462], [0.672, 5.561, 9.559], [2.145, 7.383, 8.078], [10.11, 0.345, 8.77], [6.498, 5.082, 11.011], [9.404, 0.451, 16.289], [3.538, 3.558, 9.783], [0.971, 0.713, 8.008], [4.201, 2.12, 6.012], [4.209, 0.537, 5.65], [8.827, 8.846, 6.103], [4.579, 2.839, 16.57], [8.656, 10.469, 9.359], [0.707, 1.694, 6.725], [6.186, 9.282, 6.083], [2.077, 8.446, 6.845], [9.853, 7.606, 6.413], [4.667, 9.713, 6.471], [5.334, 2.506, 15.235], [5.032, 8.32, 9.996], [9.158, 3.599, 9.698], [6.788, 4.733, 9.426], [0.854, 7.152, 9.043], [10.472, 4.303, 10.406], [7.365, 2.613, 7.717], [4.952, 4.784, 11.473], [4.688, 10.034, 8.059], [3.015, 10.118, 10.275], [2.088, 7.899, 13.801], [10.205, 4.881, 11.902], [4.17, 7.689, 12.288], [10.065, 7.369, 8.04], [2.804, 2.816, 5.439], [7.881, 3.848, 8.635], [3.662, 2.332, 12.008], [6.594, 1.224, 11.066], [1.689, 9.894, 7.45], [1.978, 3.761, 7.716], [1.322, 1.598, 13.206], [6.568, 6.676, 11.203], [3.549, 8.567, 6.17], [7.71, 10.076, 8.107], [3.5, 8.634, 13.412], [0.957, 3.706, 16.025], [2.926, 2.761, 8.585], [8.186, 3.61, 5.42], [1.425, 3.113, 6.331], [5.53, 0.187, 10.48], [10.038, 8.526, 11.329], [8.945, 9.308, 10.436], [5.558, 7.886, 11.47], [6.815, 1.02, 12.63], [7.393, 6.178, 14.433], [0.746, 8.806, 14.011], [9.304, 6.249, 5.677], [7.235, 2.443, 6.095], [7.643, 9.903, 6.496], [7.726, 0.898, 5.804], [7.968, 1.148, 10.208], [9.899, 8.116, 14.673], [0.268, 4.088, 5.76], [0.856, 7.983, 5.862], [8.651, 4.628, 25.219], [5.633, 3.744, 14.233], [2.107, 2.875, 24.843], [8.082, 7.547, 17.057], [8.649, 1.129, 25.215], [0.635, 9.877, 23.458], [10.022, 8.126, 23.744], [4.479, 1.147, 21.641], [7.249, 8.134, 21.533], [0.633, 2.878, 23.456], [6.068, 1.007, 19.5], [1.802, 6.285, 19.398], [7.222, 4.745, 21.381], [3.358, 9.883, 23.26], [2.188, 9.213, 19.399], [2.107, 9.876, 24.845], [2.108, 6.375, 24.839], [7.358, 6.376, 24.847], [7.254, 1.365, 17.944], [3.246, 2.759, 21.058], [4.774, 8.128, 23.741], [3.264, 9.862, 21.104], [3.402, 8.128, 25.211], [8.482, 9.886, 21.131], [8.379, 6.412, 21.157], [9.753, 8.121, 21.562], [7.354, 2.876, 24.844], [10.017, 9.916, 19.74], [8.22, 2.934, 21.153], [0.51, 4.638, 20.032], [0.959, 1.127, 25.271], [4.395, 6.685, 19.628], [3.402, 4.626, 25.21], [10.021, 1.126, 23.744], [0.447, 1.278, 19.842], [6.21, 8.13, 25.272], [5.883, 2.875, 23.453], [4.128, 1.866, 19.299], [9.715, 1.179, 21.6], [1.165, 9.919, 15.107], [2.981, 2.508, 17.811], [3.36, 6.378, 23.255], [3.041, 7.716, 16.974], [5.886, 6.378, 23.457], [4.769, 1.126, 23.744], [0.96, 4.629, 25.269], [10.091, 3.227, 16.747], [8.609, 9.877, 23.26], [7.357, 9.876, 24.844], [10.019, 4.627, 23.744], [8.652, 8.126, 25.217], [5.728, 4.833, 19.818], [0.961, 8.124, 25.27], [3.061, 6.405, 21.208], [5.899, 8.187, 20.069], [1.468, 0.925, 18.105], [1.934, 8.044, 21.458], [1.975, 1.027, 21.13], [1.941, 2.4, 15.802], [8.608, 6.376, 23.261], [0.636, 6.376, 23.45], [6.209, 4.626, 25.268], [7.257, 1.098, 21.153], [1.959, 4.649, 21.409], [4.772, 4.626, 23.739], [6.208, 1.126, 25.27], [3.355, 2.872, 23.256], [3.4, 1.128, 25.219], [4.527, 4.566, 21.477], [8.605, 2.88, 23.26], [4.523, 8.143, 21.639], [5.888, 9.878, 23.451], [0.885, 2.948, 10.988], [7.545, 4.413, 12.006], [1.903, 4.483, 17.124], [3.391, 0.247, 16.539], [3.862, 4.291, 18.826], [9.217, 7.369, 12.078], [7.566, 9.281, 14.848], [8.038, 7.848, 13.55], [9.826, 6.378, 19.663], [4.723, 9.829, 19.669], [9.215, 9.047, 16.491], [0.317, 8.524, 17.57], [4.514, 1.353, 14.35], [6.986, 6.458, 19.541], [2.295, 1.021, 11.524], [0.258, 9.403, 12.526], [0.827, 4.42, 14.581], [2.132, 9.498, 17.436], [4.636, 9.04, 14.494], [5.389, 5.7, 17.366], [6.59, 3.06, 19.724], [7.223, 9.648, 19.495], [6.078, 10.423, 14.109], [3.298, 6.026, 17.918], [2.583, 0.829, 14.791], [0.235, 3.346, 13.034], [7.063, 6.005, 16.511], [7.536, 4.113, 13.936], [7.673, 4.126, 16.064], [6.739, 1.585, 15.313], [8.406, 2.133, 16.586], [9.656, 2.954, 19.664], [1.724, 2.997, 19.534], [9.021, 2.824, 13.913], [9.74, 4.646, 21.605], [0.532, 8.074, 19.863]]}, "run_times": ["melt and quench of 2 cells with the learned potential PET-MAD, 64 runs (180 atoms): 2,368 to 6,278 s each on 4 vCPUs (AMD EPYC, Intel Xeon).", "r²SCAN relaxation, 126 runs (180 atoms): 95 to 953 s each on 16 vCPUs (AMD EPYC, Intel Xeon).", "HSE06 single point, 4 runs (180 atoms): 495 to 912 s each on 16 vCPUs (AMD EPYC, Intel Xeon)."]}